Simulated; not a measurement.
{"material": "CaPd2Al3", "space_group": "P6/mmm (191)", "method": "Plane-wave PAW DFT in our DFT code, on a perfect, fully ordered crystal, which may really be disordered, or stable only at another pressure or temperature. The main method, r²SCAN, relaxed it at 0 K within its space group, and searched its primitive cell for a lower electronic or magnetic state. Its Fermi surface is in r²SCAN, PBEsol, LAK (the meta-GGA of Lebeda, Aschebrock and Kümmel), HSE06 and r²SCAN with spin–orbit coupling, all from that structure and any moments, with no further search. Spin–orbit coupling is left out unless it's named. The interpolated bands were cut into sheets at a row of energies, for a thermal mean at 295 K, and Chambers's formula was summed over the electrons' semiclassical orbits on them, without magnetic breakdown. Except in any section on phonons, the scattering isn't calculated. Every state is assumed to have either the same mean free path λ or the same relaxation time, whose size then cancels from the weak-field Hall coefficient. In r²SCAN, PBEsol, LAK, HSE06 and r²SCAN with spin–orbit coupling the sheets are the program's coarser ones, since the run with the usual ones failed. The Hall tensors for assumed scattering in r²SCAN, PBEsol, LAK, HSE06 and r²SCAN with spin–orbit coupling, at 295 K, and any bands' parts of them, come instead from further runs, in which our own code summed the weak-field limit of Chambers's formula over the sheets' triangles, with no orbits. Those sheets were cut at the usual accuracy, though in r²SCAN with spin–orbit coupling without the program's optional refinement.", "definitions": "The Hall tensor R is that of E = (R B) × J, and is negative for electrons. Its mean is a third of its trace. The Hall density is 1/|eR|, from that mean, and counts the carriers only for a single round pocket. ρλ is the resistivity times an equal path, and its mean is that of the mean conductivity. The Hall mobility is the size of the mean R over the mean resistivity, so in an anisotropic metal it mixes directions. It's left out where the anisotropy is extreme, or puts it above the mobility for every choice of axes. The ballistic conductance is per area of the named plane. x lies along a, y in the plane of a and b, and z at right angles to both.", "tests": "Our tests, as shares of a Hall tensor's largest component (or of 0.5e-10 m³/C, if that is more), for assumed scattering: in the main method, finer meshes and sheets moved about 4,000 metals' tensors at 0 K by a median 0.3%, about one in 100 by over 10%, and the worst by 56%. Our own sum over the triangles stands in for the orbits where the usual sheets failed, where ρλ differs over tenfold between directions, or where the tensors at 0 and 295 K lie very far apart. In PBEsol, VASP with BoltzTraP2 repeated 131 cells of up to 8 atoms within a median 2.5% for equal paths and 5% for equal times, though a tenth were over about 20% off, and the worst 73%. The finer settings moved the mean transverse magnetoresistance at 100 T nm by a median 0.3% of itself and up to 20%, where it's over 0.001%. HSE06's k-mesh is twice as coarse as the others', and neither it nor the phonons' meshes were tested.", "lab_check": "Our Hall coefficients missed their lab check, which was fixed beforehand for equal paths. In 15 nonmagnetic compounds at room temperature, two of them silicides and none an aluminide, the main method's differed from the measured ones by a median 59%, with one sign wrong, and 5 of 14 elements' signs were wrong too. For equal times the compounds' differed by 57%, with no sign wrong. With the phonons' own scattering they differed by 39%, with no sign wrong, in the 14 that gave a value. Most of the measurements are of films or were read off figures, and three doubtful ones were left out. Other studies of three of our worst misses, which we looked for only afterwards, differ from those used by up to tenfold and lie nearer to ours, so these figures may overstate our errors up to twofold.", "doubts": ["Some of these results are doubtful; see the notes after them."], "with_the_phonons'_scattering": "Its phonons weren't calculated, so its stability is unchecked too.", "Hall_coefficient_at_295_K_for_assumed_scattering_1e-10_m3_C": {"r²SCAN": {"equal_mean_free_paths": {"field along a": 1.56, "field along c": -5.13, "mean": -0.668}, "equal_relaxation_times": {"field along a": -0.329, "field along c": -1.24, "mean": -0.633}}, "PBEsol": {"equal_mean_free_paths": {"field along a": 1.67, "field along c": -5.29, "mean": -0.648}, "equal_relaxation_times": {"field along a": -0.049, "field along c": -1.4, "mean": -0.5}}, "LAK": {"equal_mean_free_paths": {"field along a": 1.65, "field along c": -5.48, "mean": -0.731}, "equal_relaxation_times": {"field along a": -0.234, "field along c": -2.27, "mean": -0.913}}, "HSE06": {"equal_mean_free_paths": {"field along a": 2.0, "field along c": -4.38, "mean": -0.127}, "equal_relaxation_times": {"field along a": -0.303, "field along c": -1.48, "mean": -0.695}}, "r²SCAN with spin–orbit coupling": {"equal_mean_free_paths": {"field along a": 2.36, "field along c": -7.67, "mean": -0.982}, "equal_relaxation_times": {"field along a": -0.505, "field along c": -4.86, "mean": -1.96}}}, "its_mean_for_equal_paths": {"sign": "All 5 methods with a value have it negative, though they share that assumption.", "range_across_methods_1e-10_m3_C": 0.855, "as_percent_of_their_mean_size": 140.0}, "from_that_mean": {"r²SCAN": {"sign": "as of electrons", "Hall_density_1e22_per_cm3": 9.35, "Hall_density_per_atom": 1.67, "Hall_mobility_for_each_nm_of_path_cm2_V_s": 0.383}, "PBEsol": {"sign": "as of electrons", "Hall_density_1e22_per_cm3": 9.64, "Hall_density_per_atom": 1.72, "Hall_mobility_for_each_nm_of_path_cm2_V_s": 0.378}, "LAK": {"sign": "as of electrons", "Hall_density_1e22_per_cm3": 8.54, "Hall_density_per_atom": 1.53, "Hall_mobility_for_each_nm_of_path_cm2_V_s": 0.408}, "r²SCAN with spin–orbit coupling": {"sign": "as of electrons", "Hall_density_1e22_per_cm3": 6.36, "Hall_density_per_atom": 1.14, "Hall_mobility_for_each_nm_of_path_cm2_V_s": 0.544}}, "by_band_in_r²SCAN_for_equal_paths": {"about": "The bands near the Fermi level, upwards in energy, but for those with next to no part. Two that a screw axis sticks together on a face of the zone count as one.", "bands": [{"percent_of_the_conductivity": 0.3, "part_of_the_mean_Hall_coefficient_1e-10_m3_C": 0.277}, {"percent_of_the_conductivity": 6.7, "part_of_the_mean_Hall_coefficient_1e-10_m3_C": 2.27}, {"percent_of_the_conductivity": 19.6, "part_of_the_mean_Hall_coefficient_1e-10_m3_C": 0.991}, {"percent_of_the_conductivity": 15.5, "part_of_the_mean_Hall_coefficient_1e-10_m3_C": -0.6}, {"percent_of_the_conductivity": 19.4, "part_of_the_mean_Hall_coefficient_1e-10_m3_C": -1.14}, {"percent_of_the_conductivity": 28.2, "part_of_the_mean_Hall_coefficient_1e-10_m3_C": 0.823}, {"percent_of_the_conductivity": 10.2, "part_of_the_mean_Hall_coefficient_1e-10_m3_C": -3.29}]}, "magnetoresistance": {"about": "The rise of the resistivity in a field, in % and to no finer than 0.001, for equal paths. It depends only on the field times the path. A mean is over fields and currents along x, y and z. These values have no lab check.", "transverse_mean": {"r²SCAN": {"100 T nm": 7.9, "1000 T nm": 130.0}, "PBEsol": {"100 T nm": 8.0, "1000 T nm": 130.0}, "LAK": {"100 T nm": 8.2, "1000 T nm": 130.0}, "HSE06": {"100 T nm": 8.3, "1000 T nm": 130.0}, "r²SCAN with spin–orbit coupling": {"100 T nm": 7.3, "1000 T nm": 130.0}}, "longitudinal_mean": {"r²SCAN": {"100 T nm": 3.3, "1000 T nm": 37.0}, "PBEsol": {"100 T nm": 3.4, "1000 T nm": 37.0}, "LAK": {"100 T nm": 3.4, "1000 T nm": 37.0}, "HSE06": {"100 T nm": 3.4, "1000 T nm": 37.0}, "r²SCAN with spin–orbit coupling": {"100 T nm": 3.0, "1000 T nm": 36.0}}, "in_r²SCAN_at_100_T_nm": {"field along x": {"current along x": 4.5, "current along y": 9.6, "current along z": 4.1}, "field along y": {"current along x": 9.8, "current along y": 4.3, "current along z": 4.1}, "field along z": {"current along x": 9.7, "current along y": 9.7, "current along z": 1.1}}}, "Fermi_surface": {"r²SCAN": {"rho_lambda_1e-16_ohm_m2": {"along a": 21.4, "along c": 12.7, "mean": 17.5}, "mean_speed_1e5_m_s": 6.52, "ballistic_conductance_1e15_S_m2": {"(0001)": 0.485, "(10-10)": 0.36, "(11-20)": 0.353, "(10-11)": 0.491}}, "PBEsol": {"rho_lambda_1e-16_ohm_m2": {"along a": 21.0, "along c": 12.5, "mean": 17.1}, "mean_speed_1e5_m_s": 6.26, "ballistic_conductance_1e15_S_m2": {"(0001)": 0.496, "(10-10)": 0.368, "(11-20)": 0.362, "(10-11)": 0.501}}, "LAK": {"rho_lambda_1e-16_ohm_m2": {"along a": 22.0, "along c": 13.1, "mean": 17.9}, "mean_speed_1e5_m_s": 6.52, "ballistic_conductance_1e15_S_m2": {"(0001)": 0.473, "(10-10)": 0.351, "(11-20)": 0.345, "(10-11)": 0.478}}, "HSE06": {"rho_lambda_1e-16_ohm_m2": {"along a": 22.3, "along c": 13.6, "mean": 18.4}, "mean_speed_1e5_m_s": 7.29, "ballistic_conductance_1e15_S_m2": {"(0001)": 0.455, "(10-10)": 0.346, "(11-20)": 0.339, "(10-11)": 0.462}}, "r²SCAN with spin–orbit coupling": {"rho_lambda_1e-16_ohm_m2": {"along a": 22.5, "along c": 12.9, "mean": 18.0}, "mean_speed_1e5_m_s": 6.36, "ballistic_conductance_1e15_S_m2": {"(0001)": 0.476, "(10-10)": 0.345, "(11-20)": 0.338, "(10-11)": 0.479}}}, "at_0_K": {"Hall_coefficient_1e-10_m3_C": {"r²SCAN": {"equal_mean_free_paths": {"field along a": 1.77, "field along c": -7.75, "mean": -1.4}, "equal_relaxation_times": {"field along a": -0.717, "field along c": -2.5, "mean": -1.31}}}, "largest_change_of_a_component_with_finer_meshes_and_sheets_in_r²SCAN": {"equal_mean_free_paths": {"1e-10_m3_C": 0.036, "percent_of_the_largest_component": 0.5}, "equal_relaxation_times": {"1e-10_m3_C": 0.023, "percent_of_the_largest_component": 0.9}}}, "copper_calculated_likewise": {"Hall_coefficient_at_295_K_1e-10_m3_C": {"with_the_phonons'_scattering": {"r²SCAN": -0.399, "PBEsol": -0.389, "RPBE": -0.477}, "equal_mean_free_paths": {"r²SCAN": -0.357, "PBEsol": -0.358, "LAK": -0.35, "HSE06": -0.375}, "equal_relaxation_times": {"r²SCAN": -0.452, "PBEsol": -0.453, "LAK": -0.444, "HSE06": -0.472}}, "transverse_magnetoresistance_at_100_T_nm_percent": {"r²SCAN": 0.027, "PBEsol": 0.027, "LAK": 0.027, "HSE06": 0.028}}, "structure_in_r²SCAN": {"conventional_cell": {"lengths_A": [9.3619, 9.3619, 4.2375], "angles_deg": [90.0, 90.0, 120.0]}, "primitive_vectors_A": [[9.3619, 0.0, 0.0], [-4.6809, 8.1076, 0.0], [0.0, 0.0, 4.2375]], "fractional_sites": [["Ca", 0.0, 0.0, 0.0], ["Ca", 0.3333, 0.6667, 0.5], ["Ca", 0.6667, 0.3333, 0.5], ["Pd", 0.1831, 0.3662, 0.0], ["Pd", 0.6338, 0.8169, 0.0], ["Pd", 0.1831, 0.8169, 0.0], ["Pd", 0.8169, 0.6338, 0.0], ["Pd", 0.3662, 0.1831, 0.0], ["Pd", 0.8169, 0.1831, 0.0], ["Al", 0.5, 0.0, 0.0], ["Al", 0.0, 0.5, 0.0], ["Al", 0.5, 0.5, 0.0], ["Al", 0.3034, 0.0, 0.5], ["Al", 0.0, 0.3034, 0.5], ["Al", 0.6966, 0.6966, 0.5], ["Al", 0.6966, 0.0, 0.5], ["Al", 0.0, 0.6966, 0.5], ["Al", 0.3034, 0.3034, 0.5]]}, "notes_on_the_results": {"doubts": ["In HSE06 the program warned of a possible lower state, with a gap or unpaired spins, though true metals can get that warning too. None was searched for.", "For a field along at least one axis, the Hall coefficient's sign depends on the scattering.", "In r²SCAN its bands' parts of the mean Hall coefficient for equal paths nearly cancel, so unequal scattering could change even its sign."]}, "run_times": ["r²SCAN relaxation of the crystal, with a search for lower electronic states, in our DFT code (18 atoms): 121 s on 32 vCPUs (Intel Xeon).", "r²SCAN Fermi sheets at 295 K, with their orbits in a magnetic field, in our DFT code, in which at least one calculation stopped for want of memory: 86 s on 16 vCPUs (Intel Xeon).", "r²SCAN Fermi sheets at 295 K, with their orbits in a magnetic field, in our DFT code (18 atoms): 213 s on 16 vCPUs (Intel Xeon).", "r²SCAN Fermi sheets at 0 K, with their orbits in a magnetic field, in our DFT code, 2 runs (18 atoms): 64 to 147 s each on 16 vCPUs (Intel Xeon).", "PBEsol Fermi sheets at 295 K, with their orbits in a magnetic field, in our DFT code, in which at least one calculation stopped for want of memory: 62 s on 16 vCPUs (AMD EPYC).", "PBEsol Fermi sheets at 295 K, with their orbits in a magnetic field, in our DFT code (18 atoms): 348 s on 16 vCPUs (Intel Xeon).", "LAK Fermi sheets at 295 K, with their orbits in a magnetic field, in our DFT code, in which at least one calculation stopped for want of memory: 135 s on 16 vCPUs (Intel Xeon).", "LAK Fermi sheets at 295 K, with their orbits in a magnetic field, in our DFT code (18 atoms): 101 s on 16 vCPUs (AMD EPYC).", "HSE06 Fermi sheets at 295 K, with their orbits in a magnetic field, in our DFT code, in which at least one calculation stopped for want of memory: 121 s on 16 vCPUs (AMD EPYC).", "HSE06 Fermi sheets at 295 K, with their orbits in a magnetic field, in our DFT code (18 atoms): 383 s on 16 vCPUs (Intel Xeon).", "r²SCAN with spin–orbit coupling Fermi sheets at 295 K, with their orbits in a magnetic field, in our DFT code, in which at least one calculation stopped for want of memory: 756 s on 16 vCPUs (Intel Xeon).", "r²SCAN with spin–orbit coupling Fermi sheets at 295 K, with their orbits in a magnetic field, in our DFT code (18 atoms): 283 s on 16 vCPUs (Intel Xeon).", "r²SCAN Fermi sheets at 295 K, for the sum over their triangles, in our DFT code, in which at least one calculation stopped for want of memory: 247 s on 16 vCPUs (Intel Xeon).", "r²SCAN Fermi sheets at 295 K, for the sum over their triangles, in our DFT code (18 atoms): 601 s on 32 vCPUs (Intel Xeon).", "PBEsol Fermi sheets at 295 K, for the sum over their triangles, in our DFT code, in which at least one calculation stopped for want of memory, 2 runs: 81 s each on 16 vCPUs (AMD EPYC, Intel Xeon).", "PBEsol Fermi sheets at 295 K, for the sum over their triangles, in our DFT code, 2 runs (18 atoms): 96 to 558 s each on 32 vCPUs (AMD EPYC).", "LAK Fermi sheets at 295 K, for the sum over their triangles, in our DFT code, in which at least one calculation stopped for want of memory, 2 runs: 105 to 145 s each on 16 vCPUs (AMD EPYC, Intel Xeon).", "LAK Fermi sheets at 295 K, for the sum over their triangles, in our DFT code, 2 runs (18 atoms): 149 to 559 s each on 32 vCPUs (AMD EPYC, Intel Xeon).", "HSE06 Fermi sheets at 295 K, for the sum over their triangles, in our DFT code, in which at least one calculation stopped for want of memory, 2 runs: 182 to 224 s each on 16 vCPUs (AMD EPYC, Intel Xeon).", "HSE06 Fermi sheets at 295 K, for the sum over their triangles, in our DFT code, 2 runs (18 atoms): 171 to 996 s each on 32 vCPUs (AMD EPYC).", "r²SCAN with spin–orbit coupling Fermi sheets at 295 K, for the sum over their triangles, in our DFT code, in which at least one calculation stopped for want of memory: 201 s on 16 vCPUs (Intel Xeon).", "r²SCAN with spin–orbit coupling Fermi sheets at 295 K, for the sum over their triangles, in our DFT code (18 atoms): 219 s on 32 vCPUs (Intel Xeon)."]}